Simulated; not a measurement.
{"formula": "Sc6FeIn2", "space_group": "P-62m", "property": "electric field gradients and quadrupole couplings", "method": {"name": "r²SCAN", "program": "dft", "known_error": "In our tests on 74 crystals, none a known magnet or with a U, 83 quadrupole couplings lay typically 10% from the measured ones, but small ones can be far off, and in four salts with nearly degenerate d orbitals Fe's Mössbauer splittings were mostly 1.6 to 3 times too large."}, "notes": ["The gradients are for atoms at rest. Vzz is the tensor's principal value of largest size. A coupling is the size of eQVzz/h, for the isotope's tabulated quadrupole moment Q (Stone, IAEA, INDC(NDS)-0833, 2021). A site's number counts its element's sites in the structure's order.", "Spin–orbit coupling is left out, which can move the gradients at and beside In. In our tests it moved some heavy elements' by next to nothing, and Bi's in Bi₂Se₃ by over half.", "The gradients are those of the magnetic state, whose order, uneven filling of the orbitals or slight distortion can give a site a gradient or an asymmetry that the structure's symmetry forbids. Where it makes a site's atoms differ, the largest is given. An NQR line leaves out the hyperfine field of that order, which would split it.", "The remaining notes are on the crystal's structure and ground state.", "r²SCAN puts the magnetic metals Cr, Fe and Co too low in energy beside many of their compounds, so one that has been made can seem unstable, most of all where that element is among its competing phases.", "r²SCAN can give a metal moments that are too large, or that the real one lacks, and can choose the wrong order."], "caution": "Some of these results are doubtful; see the notes after them.", "values": {"sites": {"Sc1": {"Vzz_1e21_V_per_m2": -1.24, "asymmetry": 0.97, "isotope": "45Sc", "quadrupole_coupling_size_MHz": 6.57, "highest_NQR_line_MHz": 1.26}, "Sc2": {"Vzz_1e21_V_per_m2": 1.08, "asymmetry": 0.65, "isotope": "45Sc", "quadrupole_coupling_size_MHz": 5.72, "highest_NQR_line_MHz": 1.17}, "Fe": {"Vzz_1e21_V_per_m2": 1.67, "asymmetry": 0.0}, "In": {"Vzz_1e21_V_per_m2": 17.7, "asymmetry": 0.0, "Vzz_axis": "along c", "isotope": "115In", "quadrupole_coupling_size_MHz": 331, "highest_NQR_line_MHz": 55.1}}}, "structure": {"cell": {"a": 8.062, "c": 3.591}, "sites": [["Sc", "3f", 0.3904, 0, 0], ["Sc", "3g", 0.7616, 0, 0.5], ["Fe", "1a", 0, 0, 0], ["In", "2d", "1/3", "2/3", 0.5]], "relaxed_in": "r²SCAN", "starting_structure": "a calculated one from the Alexandria database"}, "ground_state": {"method": "r²SCAN", "program": "dft", "energy_above_hull_meV_per_atom": 60, "magnetic_order": "ferrimagnetic"}, "notes_on_the_results": {"notes": ["By Löwdin's projections, In's p orbital along the axis of Vzz holds 0.79 electrons, and the two across it 1.10 each on average. These counts move charge from anions to cations, so they compare only between sites with like neighbours, and to about 0.03 electron. In our tests such counts followed large changes of a gradient, but not always those of about 10%.", "At Sc1, Sc2 and Fe, a coarser mesh of k-points may change the gradient by up to a quarter, or by 0.04 × 10²¹ V/m² where it is small.", "Where the asymmetry is near 1, Vzz's sign and axis say little."]}, "run_times": {"this_property": ["r²SCAN single point with electric field gradients, 2 runs (9 atoms, spin-polarised): 61 s (1,152 k-points) and 95 s (2,300 k-points) on 16 vCPUs (AMD EPYC).", "r²SCAN single point (9 atoms, 504 k-points, spin-polarised): 1.9 min on 4 vCPUs (AMD EPYC).", "Together these used 49 vCPU-minutes."]}}